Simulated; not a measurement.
{"formula": "Sn3TeSe8", "space_group": "R-3m", "property": "point defect", "of": {"defect": "Sb on Sn's site"}, "method": {"name": "HSE06 supercell at one k-point, with the atoms held where r²SCAN+rVV10 left them after a search in PBEsol, and corrected for its size", "program": "VASP 6.6.1, with our DFT code for the band gap and the permittivities, and pydefect 0.10.1 for the correction", "known_error": "Twenty donors' levels were 0.13 eV from measured ones on average, but the eight deeper than 0.1 eV were 0.3 off and the worst 1.2; those tests had no host whose gap r²SCAN closes."}, "notes": ["Only the nearest neighbours are listed, so longer bonds may be left out."], "caution": "Some of these results are doubtful; see the notes after them.", "structure": {"cell": {"a": 7.705, "c": 18.905}, "sites": [["Sn", "9d", 0.5, 0, 0.5], ["Te", "3b", 0, 0, 0.5], ["Se", "6c", 0, 0, 0.2492], ["Se", "18h", 0.1618, 0.8382, 0.0815]], "relaxed_in": "r²SCAN+rVV10", "starting_structure": "a calculated one from the Alexandria database"}, "values": {"host_band_gap_eV": 0.3, "stable_charges": [1, 0], "further_charges_may_be_stable": true, "transition_levels": [{"charges": "+1/0", "above_valence_band_eV": null, "below_conduction_band_eV": null}]}, "ground_state": {"method": "r²SCAN+rVV10", "program": "our DFT code", "energy_above_hull_meV_per_atom": 14, "magnetic_order": "none"}, "notes_on_the_results": {"notes": ["Charges from +1 to −1 were calculated, in a supercell of 48 atoms whose images lie 10.9 Å apart. There, at one mean-value k-point, away from Γ, VASP relaxed eleven defect structures with PBEsol, and then, with r²SCAN+rVV10, the best at each charge that the defect held. A relaxation stops, often at its first step in the second functional, once it is predicted to gain under 4 meV more in the first or 8 meV in the second, and that gain is counted. One that runs out of steps may have up to 50 meV left. The size correction (after Kumagai and Oba) uses a static permittivity of 7 to 35 by axis, from our DFT code's perturbation theory with r²SCAN. That functional gives this crystal next to no gap, so the permittivity is a rough one, from a coarse k-mesh that avoids the points of high symmetry. Of two sites it is on the one that is lowest at a charge of +1, by 0.02 eV in PBEsol. Its other charges were started only there, and on another site its levels may differ.", "VASP then ran HSE06 on three of the defect's structures and on the perfect cell, with the atoms held. Those are the states that were stable in r²SCAN or might become so, and the hybrid hasn't tested any other charge. The valence-band top is the perfect cell's highest level, moved by r²SCAN's step from its k-point to the true top, and the gap of 0.3 eV is HSE06's by our DFT code. Spin–orbit coupling is left out, and may narrow that gap by up to a few tenths of an eV.", "As the Fermi level rises through the gap, the defect's charge goes from +1 to 0. (+1/0) isn't settled: at a charge of 0, not every starting structure settled in the search for a distortion that traps its electron. It isn't known whether the defect can turn negative.", "Counting from the valence-band top, the study from r²SCAN+rVV10's energies, in the same gap, has (+1/0) at 0.13 eV; (0/−1) at 0.26 eV.", "At a charge of +1, it has 6 Se at 2.69 to 2.72 Å, where Sn had 6 Se at 2.72 Å.", "These further numbers aren't settled. By HSE06's own states, at +1, 0 and −1, (+1/0) lies 0.01 eV inside the conduction band.", "In r²SCAN+rVV10 the crystal's bands meet or nearly do, so its step to the valence-band top is rough.", "The remaining notes are on the crystal's structure and ground state.", "The crystal's relaxation began in space group C2/m with 12 atoms in the primitive cell, and ended within 0.03 Å of the higher symmetry of space group R-3m.", "The ground state's bands, in r²SCAN+rVV10, touch or overlap only slightly, and that functional can close a real gap."]}, "run_times": {"this_property": ["Our DFT code, r²SCAN single point, 2 runs (12 atoms): 13 s (3×3×3 k-mesh) and 33 s (5×5×5 k-mesh) on 4 vCPUs (Intel Xeon).", "Our DFT code, r²SCAN single point (12 atoms, 300 k-points): 24 s on 16 vCPUs (Intel Xeon).", "Our DFT code, r²SCAN single point with band energies, 3 runs (12 atoms, 5×5×5 k-mesh): from 11 s (bands at 30 k-points) to 26 s (bands at 240 k-points) on 16 vCPUs (Intel Xeon), summing to 50 s.", "Our DFT code, r²SCAN single point with band energies (12 atoms, 4×4×4 k-mesh, bands at 4 k-points): 20 s on 4 vCPUs (Intel Xeon).", "Our DFT code, HSE06 single point with band energies (12 atoms, 48 k-points, bands at 2 k-points): 3.5 min on 16 vCPUs (Intel Xeon).", "Our DFT code, r²SCAN DFPT permittivity and Born charges with their ground state (12 atoms, 3×3×3 k-mesh): 4.4 min on 16 vCPUs (Intel Xeon).", "Our DFT code, r²SCAN DFPT Γ-point phonons with their ground state (12 atoms, 3×3×3 k-mesh): 14 min on 16 vCPUs (Intel Xeon).", "pydefect, finite-size charge corrections, 13 runs: 2 to 4 s each on 4 vCPUs, summing to 35 s.", "Its runs, timed or not, include those on the perfect crystal, and the semilocal search for the defect's structures."]}}